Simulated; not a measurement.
{"formula": "Li3Fe(CO3)(PO4)", "space_group": "P2_1/m", "property": "altermagnetism and spin splitting", "method": {"name": "r²SCAN+U (U = 2.5 eV on Fe)", "program": "dft", "known_error": "Its classing of a given order agreed with a second analysis for all 137 antiferromagnets in our tests, so it is as sure as the calculated order and structure."}, "notes": ["The remaining notes are on the crystal's structure and ground state.", "In our tests on oxides, the gap in r²SCAN with a U missed measured ones by 0.5 eV on average, and was about as often too wide as too narrow.", "r²SCAN+U can choose the wrong magnetic order, or give one to a crystal that really has none."], "structure": {"cell": {"a": 4.96, "b": 6.341, "c": 8.498, "beta": 97.09}, "sites": [["Li", "2e", 0.1964, 0.25, 0.1035], ["Li", "4f", 0.2715, 0.5146, 0.7277], ["Fe", "2e", 0.7872, 0.25, 0.6697], ["C", "2e", 0.6623, 0.25, 0.9629], ["P", "2e", 0.2677, 0.25, 0.4086], ["O", "2e", 0.1683, 0.25, 0.5707], ["O", "2e", 0.4795, 0.25, 0.8396], ["O", "2e", 0.5821, 0.25, 0.4285], ["O", "2e", 0.592, 0.25, 0.1036], ["O", "2e", 0.9115, 0.25, 0.9388], ["O", "4f", 0.1574, 0.0616, 0.3036]], "relaxed_in": "r²SCAN+U (U = 2.5 eV on Fe)", "starting_structure": "a calculated one from the Materials Project"}, "values": {"is_altermagnet": false, "largest_spin_moment_within_a_sphere_μB": 3.41}, "ground_state": {"method": "r²SCAN+U", "program": "dft", "energy_above_hull_meV_per_atom": 51, "magnetic_order": "antiferromagnetic"}, "notes_on_the_results": {"notes": ["In the calculated order, spins are opposed in 1/3 of the Fe–Fe pairs at 4.95 Å and in all at 6.34 Å. The real crystal's pattern can be another.", "It isn't an altermagnet, since a translation takes one spin's atoms to the other's, which makes the two spins' bands the same at every k-point. None of the orders that were searched is one."]}}